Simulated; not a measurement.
{"formula": "Y4Rh3Si", "space_group": "Pmm2", "property": "electric field gradients and quadrupole couplings", "method": {"name": "r²SCAN", "program": "dft", "known_error": "In our tests on 74 crystals, 83 quadrupole couplings of various elements lay typically 10% from the measured ones, and within 25% four times in five, though small ones can be far off."}, "notes": ["The gradients are for atoms at rest. Vzz is the tensor's principal value of largest size. A site's number counts its element's sites in the structure's order."], "caution": "Some of these results are doubtful; see the notes after them.", "values": {"sites": {"Y1": {"Vzz_1e21_V_per_m2": -0.98, "asymmetry": 0.73}, "Y2": {"Vzz_1e21_V_per_m2": 3.64, "asymmetry": 0.4}, "Y3": {"Vzz_1e21_V_per_m2": -3.17, "asymmetry": 0.55}, "Y4": {"Vzz_1e21_V_per_m2": -2.85, "asymmetry": 0.42}, "Rh1": {"Vzz_1e21_V_per_m2": 6.09, "asymmetry": 0.2, "Vzz_axis": "along a"}, "Rh2": {"Vzz_1e21_V_per_m2": 6.1, "asymmetry": 0.13, "Vzz_axis": "along a"}, "Rh3": {"Vzz_1e21_V_per_m2": 11.5, "asymmetry": 0.19, "Vzz_axis": "along a"}, "Si": {"Vzz_1e21_V_per_m2": -0.57, "asymmetry": 0.93}}}, "structure": {"cell": {"a": 3.927, "b": 4.116, "c": 10.657}, "sites": [["Y", "1a", 0, 0, 0], ["Y", "1b", 0, 0.5, 0.2899], ["Y", "1c", 0.5, 0, 0.504], ["Y", "1d", 0.5, 0.5, 0.7816], ["Rh", "1a", 0, 0, 0.7304], ["Rh", "1b", 0, 0.5, 0.5597], ["Rh", "1c", 0.5, 0, 0.2109], ["Si", "1d", 0.5, 0.5, 0.0764]], "relaxed_in": "r²SCAN", "starting_structure": "a calculated one from the Alexandria database"}, "ground_state": {"method": "r²SCAN", "program": "dft", "energy_above_hull_meV_per_atom": 60, "magnetic_order": "none"}, "notes_on_the_results": {"notes": ["By Löwdin's projections, Rh1's d orbitals hold 8.52 electrons, and dxy + dx²−y² − (dxz + dyz)/2 − dz² is −0.04, with z along the axis of Vzz; Rh2's d orbitals hold 8.54 electrons, and dxy + dx²−y² − (dxz + dyz)/2 − dz² is −0.03, with z along the axis of Vzz; Rh3's d orbitals hold 8.46 electrons, and dxy + dx²−y² − (dxz + dyz)/2 − dz² is −0.14, with z along the axis of Vzz. These counts move charge from anions to cations, so they compare only between sites with like neighbours, and to about 0.03 electron. A positive imbalance makes Vzz more positive, but uneven p orbitals, which aren't counted, often outweigh it.", "At Y1, Y2, Y3, Y4 and Si, a coarser mesh of k-points may change the gradient by up to a quarter, or by 0.04 × 10²¹ V/m² where it is small.", "Where the asymmetry is near 1, Vzz's sign and axis say little."]}, "run_times": {"this_property": ["r²SCAN single point with electric field gradients, 2 runs (8 atoms): 19 s (1,056 k-points) and 30 s (2,340 k-points) on 16 vCPUs (AMD EPYC).", "r²SCAN single point (8 atoms, 528 k-points): 45 s on 4 vCPUs (AMD EPYC).", "Together these used 16 vCPU-minutes."]}}